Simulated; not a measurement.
{"formula": "DyAgTe2", "space_group": "P-42_1m", "property": "infrared spectrum", "method": {"name": "r²SCAN+rVV10, from the harmonic vibrations at Γ and the Born charges, with the response to a field in r²SCAN", "program": "our DFT code", "known_error": "In our tests of r²SCAN on 200 measured infrared and Raman lines of 41 crystals, half of the frequencies were within 1.6% and nine in ten within 7%, soft ones worst, but no intensity was compared with a measurement; none of those tests used our PAW files with 4f in the core."}, "notes": ["By symmetry, the optical modes are 3A1 + 2B1, seen in Raman spectra alone; 3B2 + 6E, seen in both Raman and infrared spectra; and A2, seen in neither.", "Only a few kinds of bond are examined in naming a mode's motion, so it may also stretch others.", "The lines are at their harmonic, transverse frequencies. Stability away from Γ wasn't calculated. Intensities are areas, averaged over directions and for a mole of the formula as it's written. A relative one has the largest as 100, and is null where symmetry forbids the line. Brackets give the direction of the field that is absorbed. Only the main shares of the kinetic energy are given.", "The values leave out spin–orbit coupling.", "The remaining notes are on the crystal's structure and ground state.", "Dy is calculated as trivalent, with its 4f electrons held in the core, so their moment and levels are left out. Its PAW file is pslibrary's, regenerated with an added f projector that was set by agreement with VASP.", "r²SCAN+rVV10 puts Cu's and Ag's filled d levels too high, so such a compound's gap is typically 0.6 to 1.1 eV too narrow, and can close.", "The ground state's values with spin–orbit coupling are our DFT code's without it, plus the changes that VASP finds in r²SCAN, since our DFT code can't add it with our PAW files that hold 4f electrons in the core."], "caution": "Some of these results are doubtful; see the notes after them.", "values": {"infrared_active_lines": 9, "strongest_line_cm-1": 145, "its_intensity_km_per_mol": 273, "total_intensity_km_per_mol": 736, "highest_polar_longitudinal_frequency_cm-1": 171, "lines": [{"frequency_cm-1": 40, "symmetry": "E (⊥ c)", "relative_intensity": 3, "raman_active": true, "kinetic_energy": "Ag 42%, Dy 29%, Te 28%"}, {"frequency_cm-1": 40, "symmetry": "B1", "relative_intensity": null, "raman_active": true, "kinetic_energy": "Ag 66%, Te 34%"}, {"frequency_cm-1": 55, "symmetry": "A1", "relative_intensity": null, "raman_active": true, "kinetic_energy": "Dy 65%, Te 35%"}, {"frequency_cm-1": 68, "symmetry": "E (⊥ c)", "relative_intensity": 0, "raman_active": true, "kinetic_energy": "Ag 80%, Te 18%"}, {"frequency_cm-1": 75, "symmetry": "B2 (∥ c)", "relative_intensity": 0, "raman_active": true, "kinetic_energy": "Ag 75%, Dy 20%"}, {"frequency_cm-1": 82, "symmetry": "B1", "relative_intensity": null, "raman_active": true, "kinetic_energy": "Te 66%, Ag 34%", "motion": "stretches Ag–Te"}, {"frequency_cm-1": 103, "symmetry": "E (⊥ c)", "relative_intensity": 3, "raman_active": true, "kinetic_energy": "Dy 53%, Te 42%"}, {"frequency_cm-1": 111, "symmetry": "E (⊥ c)", "relative_intensity": 72, "raman_active": true, "kinetic_energy": "Te 54%, Ag 36%", "motion": "stretches Ag–Te"}, {"frequency_cm-1": 111, "symmetry": "A2", "relative_intensity": null, "raman_active": false, "kinetic_energy": "Te 100%", "motion": "stretches Ag–Te"}, {"frequency_cm-1": 117, "symmetry": "B2 (∥ c)", "relative_intensity": 84, "raman_active": true, "kinetic_energy": "Te 49%, Dy 48%", "motion": "stretches Dy–Te"}, {"frequency_cm-1": 128, "symmetry": "E (⊥ c)", "relative_intensity": 3, "raman_active": true, "kinetic_energy": "Dy 43%, Te 43%", "motion": "stretches Dy–Te"}, {"frequency_cm-1": 130, "symmetry": "A1", "relative_intensity": null, "raman_active": true, "kinetic_energy": "Te 71%, Dy 29%", "motion": "stretches Dy–Te"}, {"frequency_cm-1": 134, "symmetry": "A1", "relative_intensity": null, "raman_active": true, "kinetic_energy": "Te 94%", "motion": "stretches Dy–Te"}, {"frequency_cm-1": 145, "symmetry": "E (⊥ c)", "relative_intensity": 100, "raman_active": true, "kinetic_energy": "Te 66%, Dy 32%", "motion": "stretches Dy–Te"}, {"frequency_cm-1": 154, "symmetry": "B2 (∥ c)", "relative_intensity": 3, "raman_active": true, "kinetic_energy": "Te 98%", "motion": "stretches Dy–Te"}]}, "structure": {"cell": {"a": 7.088, "c": 4.623}, "sites": [["Ag", "2a", 0, 0, 0], ["Dy", "2c", 0, 0.5, 0.1953], ["Te", "4e", 0.203, 0.703, 0.7096]], "relaxed_in": "r²SCAN+rVV10", "starting_structure": "a calculated one from the Materials Project"}, "ground_state": {"method": "r²SCAN+rVV10", "program": "our DFT code", "energy_above_hull_meV_per_atom": 0, "magnetic_order_without_4f_moments": "none"}, "notes_on_the_results": {"notes": ["The second strongest line, at 117 cm⁻¹, is 84% as strong as the strongest, so a small error could make them change places.", "The Born charges, as means over directions and each element's atoms, are 1.00 for Ag, 4.38 for Dy and −2.69 for Te. A line's dipole needn't follow from the mean Born charges, since their principal values run from −3.67 to −1.74 for Te.", "The remaining notes are on the crystal's structure and ground state.", "Learned potentials relaxed some other structures of this formula and put them higher, and DFT didn't calculate them, so one may still be lower."]}, "run_times": {"this_property": ["Our DFT code, r²SCAN+rVV10 finite-difference Γ-point phonons with their ground state (8 atoms, 90 k-points): 91 s on 16 vCPUs (AMD EPYC).", "Our DFT code, r²SCAN DFPT permittivity and Born charges with their ground state (8 atoms, 90 k-points, 1,400-point k-mesh for the field's response in a reduced basis): 2.6 min on 16 vCPUs (AMD EPYC).", "Together these used 66 vCPU-minutes."]}}